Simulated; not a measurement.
{"formula": "MgAl2I8", "space_group": "C2/m", "property": "Bader charges", "method": {"name": "r²SCAN+rVV10, with Bader's analysis of the density", "program": "our DFT code", "known_error": "In our tests on over 100 crystals, our DFT code's and VASP's mean charges of an element differed by 0.01 e in the median, and by about 0.3 e at most, in perchlorates, where our DFT code's match a calculation with all the electrons."}, "notes": ["A Bader charge is not an oxidation state: in a salt it's usually smaller, and in an alloy it also counts how the atoms share the space.", "Our own script averages the atoms' charges, and gives any maximum of the density on a bond between two like atoms of a non-metal or metalloid to those atoms.", "The values leave out spin–orbit coupling.", "The remaining notes are on the crystal's structure and ground state.", "The gap of a halide in r²SCAN+rVV10 is typically 25 to 35% too narrow, by our tests.", "With spin–orbit coupling a gap in r²SCAN+rVV10 is usually too narrow, so it needn't be nearer the real one than the gap without."], "caution": "The crystal's structure or ground state is in some doubt; see the notes after the results.", "values": {"mean_charges_e": {"Mg": 1.68, "Al": 2.19, "I": -0.76}, "mean_basin_volumes_Å3": {"Mg": 6.6, "Al": 6.8, "I": 51.3}}, "structure": {"cell": {"a": 14.535, "b": 8.722, "c": 6.847, "beta": 91.97}, "sites": [["Mg", "2a", 0, 0, 0], ["Al", "4i", 0.1741, 0, 0.6216], ["I", "4i", 0.1739, 0, 0.2482], ["I", "4i", 0.3391, 0, 0.7378], ["I", "8j", 0.0843, 0.2297, 0.7571]], "relaxed_in": "r²SCAN+rVV10", "starting_structure": "a calculated one from the Alexandria database"}, "ground_state": {"method": "r²SCAN+rVV10", "program": "our DFT code", "energy_above_hull_meV_per_atom": 7, "magnetic_order": "none"}, "notes_on_the_results": {"notes": ["The remaining notes are on the crystal's structure and ground state.", "The crystal's relaxation moved far from the starting structure.", "The crystal lies 7 meV per atom above another structure of this formula, one built by analogy with a form of MgAl₂Cl₈, in space group C2/c."]}, "run_times": {"this_property": ["Our DFT code, r²SCAN+rVV10 single point with Bader charges (11 atoms, 90 k-points): 9 s on 16 vCPUs (Intel Xeon)."]}}